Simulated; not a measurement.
{"formula": "Rb4PbPa3O12", "space_group": "Im-3m", "property": "band gap", "method": {"name": "HSE06, without phonons or spin–orbit coupling", "program": "dft", "known_error": "In our tests HSE06 and r²SCAN disagreed on which magnets are half-metals, as on Co₂MnSi and Co₂FeSi, and we have no test of one spin's gap against measurement."}, "notes": ["HSE06 exaggerates a metal's splitting of the spins, and can make a half-metal of one that really has no such gap, or no moments.", "The calculation keeps the crystal's symmetry, so it could miss a gap that needs orbitals or charges to order, or atoms to pair.", "The remaining notes are on the crystal's structure and ground state.", "Few compounds of Pa have been made, so a missing competing phase is likelier than usual.", "Without a U, r²SCAN can turn an insulating oxide or halide with moments into a metal.", "r²SCAN can give a metal moments that are too large, or that the real one lacks, and can choose the wrong order."], "caution": "The crystal's structure or ground state is in some doubt; see the notes after the results.", "structure": {"cell": {"a": 8.708}, "sites": [["Rb", "8c", 0.25, 0.25, 0.25], ["Pb", "2a", 0, 0, 0], ["Pa", "6b", 0, 0.5, 0.5], ["O", "12d", 0.25, 0, 0.5], ["O", "12e", 0.2549, 0, 0]], "relaxed_in": "r²SCAN", "starting_structure": "a calculated one from the Alexandria database"}, "values": {"band_gap_eV": 0.0, "gap_of_one_spin_eV": 3.19, "sizes_of_the_largest_moments_within_atomic_spheres_μB": {"O": 0.12}}, "ground_state": {"method": "r²SCAN", "program": "dft", "energy_above_hull_meV_per_atom": 52, "band_gap_eV": 0.0, "band_gap_with_spin_orbit_eV": 0.0, "magnetic_order": "ferromagnetic", "kind_of_order_is_decided_in_this_method": false}, "notes_on_the_results": {"notes": ["It is a half-metal in HSE06: the majority spin has a gap of 3.19 eV, with the Fermi level about 0.3 eV above the gap's lower edge.", "In r²SCAN it is a half-metal too.", "The remaining notes are on the crystal's structure and ground state.", "The magnetic order is undecided, since the lowest states are too close to rank with confidence.", "The ground state's Fermi level lies about 0.2 eV below a gap of about 2.2 eV, with 1 hole between them for every 20 atoms. A functional without exact exchange, or a high symmetry, can spread out a carrier that the real crystal traps.", "The moments vanish in a run with spin–orbit coupling, so the magnetic order that is given may exist only without it."]}, "run_times": {"this_property": ["HSE06 single point with band energies (20 atoms, 4×4×4 k-mesh, bands at 6 k-points, spin-polarised): 6.9 min on 16 vCPUs (Intel Xeon).", "PBEsol+U single point, 2 runs (20 atoms, 2×2×2 k-mesh, spin-polarised): 20 to 23 s each on 4 vCPUs (Intel Xeon).", "HSE06 single point (20 atoms, 4×4×4 k-mesh, spin-polarised): 2.4 min on 16 vCPUs (Intel Xeon).", "Together these used 2.5 vCPU-hours."]}}